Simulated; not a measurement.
{"material": "amorphous SiO₂/largely crystalline HfO₂ with an oxide layer of 75% Ba and 25% V", "family": "dipole layers between amorphous silica and largely crystalline hafnia", "design": {"dopant": "V", "codopant": "Ba", "share": 75}, "added_cations_1e14_per_cm2": {"Ba": 5.44, "V": 1.81}, "method": "Learned potentials made this structure. NEP89 quenched the two films, and PET-MAD relaxed them, and then, with every mass set to 25 u, melted the middle of the stack at 5000 K, held it at 3200 K for 4.5 ps, cooled it to 1400 K in 9 ps and then to 100 K, and relaxed it. r²SCAN at 500 eV (PAW, Γ point, dipole correction) then relaxed it for up to 12 steps, towards 0.12 eV/Å. Atoms tagged 0 stayed where the potentials put them, and those tagged 2 moved as one body. The undoped stacks' and crystalline oxides' values were calculated beforehand in the DFT code, with the same PAW files. A threshold shift is the vacuum step of a blank, which is the same stack with a layer of HfO₂, less this stack's.", "check_against_measurements": "This method missed its check: for six elements, differences between mean shifts were 0.32 V off, where 0.25 was allowed and predicting no change gives 0.44. That supports a large change's direction, and not its size. The other quantities are unchecked. No measured shift was compared for Ba. No measured shift was compared for V.", "limits": "There is no silicon channel, gate metal or fixed charge, and the layer was put at the interface by hand. The potentials have no explicit long-range electrostatics. PET-MAD's energies favour large dipoles more than r²SCAN's do, so it probably exaggerates differences between layers. The slab's free faces can set its gap. The melt's height is fixed by an assumed volume for each oxide, which the added thickness mostly repeats.", "note": "This is one small glass. Its step scatters from glass to glass by 0.6 to 1.2 V, depending on the layer, so only the mean of many is a prediction. A state's shares are as the DFT code divides it among the atoms, and another division would give other shares.", "zero_of_the_shifts": "The blank only adds HfO₂ to HfO₂, which should shift nothing, yet its vacuum step lies 0.26 ± 0.05 V from that of the stack with no layer, for an unknown cause. So the zero of these shifts is unsure by about that much, and those from the blank were mostly more negative than the measured ones.", "threshold_shift_of_all_cells_V": {"mean": -1.229, "standard_error": 0.091, "cells": 128, "mean_from_the_stack_with_no_layer": -0.965}, "r2SCAN": {"vacuum_step_hafnia_less_silica_eV": -0.78, "slab_gap_eV": 3.384, "highest_filled_state_shares": {"Si": 0.0, "O": 0.95, "Hf": 0.02, "V": 0.0, "Ba": 0.02}, "lowest_empty_state_shares": {"Si": 0.0, "O": 0.28, "Hf": 0.02, "V": 0.68, "Ba": 0.02}, "threshold_shift_V": -1.015, "largest_force_left_eV_per_angstrom": 0.105, "dopants": {"Ba": {"effective_coordination_number": 5.8, "oxygen_bond_angstrom": 2.695, "share_of_its_oxygens_on_Si": 0.37, "share_of_its_oxygens_on_Hf": 0.48}, "V": {"effective_coordination_number": 3.92, "oxygen_bond_angstrom": 1.708, "share_of_its_oxygens_on_Si": 0.0, "share_of_its_oxygens_on_Hf": 0.5}}, "Si_O_Si_bridges": 45, "oxygens_on_one_Si": 5, "O_O_bonds": 0}, "structure_from_the_learned_potentials": {"cell_angstrom": [10.5, 10.5, 30.0], "elements": "Si O O Si O O Si O O O O O O O O O O O Si Si O Si O O O O Si Si O O Si O O Si Si O Si O Si Si O O O O Si Si O O O O O O O Si Si O O O Si Si Si O O Si O O O Si O O O Si O O O O Hf O O O O Hf O O O O Hf O O O O O O Hf O Hf O O Hf O O O O Hf Hf Hf Hf Hf O Hf Hf Hf Hf O Hf Hf Hf O Hf O O O O Hf O Hf O O O O O O O O O O Hf O O Hf O Hf O O V Ba O O O O O O Ba Ba Ba Ba O O V Ba O O O", "tags": "0010011010001101100100001001101110110010011110000110110111001001011101011112112111121122221212222122122211212111212211221112211122121222112221121111111111111111111", "positions_angstrom": [[9.808, 4.388, 6.241], [6.827, 3.411, 8.035], [5.178, 5.948, 15.448], [0.954, 9.727, 6.688], [6.502, 7.398, 5.692], [4.81, 6.516, 10.149], [2.958, 4.482, 9.356], [2.878, 5.903, 8.597], [8.468, 7.533, 10.051], [0.759, 0.532, 5.702], [5.803, 4.938, 6.244], [9.678, 7.114, 7.696], [4.977, 4.914, 12.461], [5.359, 2.225, 12.208], [9.866, 4.404, 7.856], [3.357, 8.53, 9.489], [3.182, 4.481, 16.92], [4.779, 7.23, 7.529], [6.358, 0.833, 6.676], [8.355, 0.115, 11.268], [8.28, 4.0, 5.846], [10.03, 7.358, 6.133], [0.396, 3.266, 5.748], [7.738, 0.859, 7.575], [6.426, 3.96, 10.529], [0.888, 8.255, 6.007], [6.811, 3.658, 6.438], [8.819, 7.588, 11.622], [4.293, 10.388, 11.396], [4.859, 0.7, 7.392], [0.099, 4.083, 9.252], [1.381, 5.186, 13.045], [4.916, 3.213, 15.13], [3.263, 0.778, 7.827], [5.79, 3.198, 9.239], [3.044, 4.846, 10.942], [3.914, 7.117, 8.872], [10.159, 9.804, 7.71], [5.476, 0.937, 11.154], [6.037, 6.415, 6.887], [4.265, 3.652, 8.854], [9.709, 3.014, 10.108], [5.716, 1.64, 9.719], [1.635, 3.612, 9.044], [4.108, 6.019, 11.564], [0.844, 1.93, 6.553], [7.196, 6.24, 8.046], [6.655, 10.052, 5.695], [10.175, 5.834, 5.566], [8.84, 1.464, 12.077], [0.306, 5.342, 10.293], [2.39, 1.992, 7.116], [10.278, 7.05, 12.076], [2.997, 9.868, 10.44], [7.415, 8.677, 6.089], [8.845, 9.205, 12.001], [0.768, 2.277, 12.236], [3.052, 0.692, 9.42], [9.21, 0.554, 8.222], [8.287, 7.394, 8.464], [9.875, 2.696, 11.689], [6.299, 2.237, 5.832], [8.869, 8.301, 5.445], [0.37, 5.537, 11.911], [10.222, 1.77, 7.753], [7.851, 6.518, 12.428], [6.777, 0.037, 11.459], [6.001, 3.746, 12.075], [7.6, 8.695, 7.732], [8.946, 0.246, 9.788], [2.43, 9.941, 7.356], [8.295, 5.124, 13.239], [1.538, 3.058, 19.413], [0.977, 5.555, 18.787], [6.385, 5.534, 20.921], [6.312, 9.042, 24.544], [6.418, 9.487, 18.724], [9.357, 0.983, 15.67], [2.813, 9.045, 24.546], [7.899, 2.997, 18.899], [9.873, 8.024, 20.658], [7.989, 1.589, 20.41], [5.12, 0.509, 18.619], [4.558, 6.64, 22.541], [1.355, 10.03, 16.094], [4.33, 3.15, 19.369], [4.556, 2.642, 24.118], [9.81, 6.603, 24.502], [1.06, 9.364, 22.732], [2.81, 3.79, 24.555], [8.219, 8.201, 18.757], [6.308, 1.349, 24.488], [8.073, 0.266, 18.775], [2.81, 10.479, 23.012], [1.052, 1.394, 22.532], [6.312, 10.48, 23.015], [4.556, 1.389, 22.532], [0.748, 8.328, 18.47], [9.811, 10.484, 23.018], [9.812, 9.047, 24.55], [9.794, 5.497, 20.861], [4.561, 9.362, 22.726], [8.06, 1.393, 22.536], [4.562, 7.896, 24.122], [1.077, 6.909, 20.33], [4.693, 1.381, 20.343], [1.058, 2.642, 24.122], [9.77, 4.117, 19.165], [6.305, 3.79, 24.545], [9.725, 9.489, 19.226], [8.101, 6.854, 20.38], [0.985, 1.45, 20.375], [8.063, 7.896, 24.123], [6.128, 8.911, 16.898], [6.308, 5.23, 23.021], [2.809, 5.231, 23.028], [0.382, 1.557, 16.648], [6.143, 4.176, 17.27], [1.061, 7.898, 24.127], [9.808, 1.351, 24.493], [6.308, 2.708, 20.777], [2.815, 0.622, 20.803], [2.752, 5.435, 20.856], [9.81, 5.233, 23.029], [8.063, 6.642, 22.54], [6.226, 4.198, 19.375], [9.772, 0.173, 20.893], [6.368, 0.165, 20.889], [8.061, 4.116, 22.735], [8.064, 9.365, 22.73], [0.453, 0.589, 18.602], [2.81, 6.603, 24.498], [2.794, 7.959, 20.286], [2.806, 1.348, 24.483], [1.059, 4.117, 22.74], [6.313, 6.6, 24.493], [2.848, 4.5, 18.957], [8.105, 5.484, 18.903], [4.556, 4.113, 22.73], [8.058, 2.644, 24.122], [9.808, 3.793, 24.554], [4.442, 6.935, 20.494], [10.156, 3.352, 17.346], [1.056, 6.644, 22.544], [4.805, 4.482, 16.2], [4.243, 8.187, 14.76], [1.462, 2.367, 15.276], [8.79, 5.378, 14.693], [7.226, 3.912, 13.099], [2.25, 7.416, 16.172], [3.686, 7.169, 12.536], [9.766, 2.686, 20.584], [0.775, 5.122, 15.677], [2.882, 3.067, 13.322], [7.169, 1.808, 16.5], [7.591, 6.764, 16.582], [1.76, 9.766, 11.398], [9.532, 4.368, 12.287], [1.025, 8.446, 16.695], [0.477, 10.375, 13.511], [10.125, 7.872, 15.988], [4.618, 5.698, 18.953], [6.092, 7.995, 20.096]]}, "structure_after_r2SCAN": {"cell_angstrom": [10.5, 10.5, 30.0], "elements": "Si O O Si O O Si O O O O O O O O O O O Si Si O Si O O O O Si Si O O Si O O Si Si O Si O Si Si O O O O Si Si O O O O O O O Si Si O O O Si Si Si O O Si O O O Si O O O Si O O O O Hf O O O O Hf O O O O Hf O O O O O O Hf O Hf O O Hf O O O O Hf Hf Hf Hf Hf O Hf Hf Hf Hf O Hf Hf Hf O Hf O O O O Hf O Hf O O O O O O O O O O Hf O O Hf O Hf O O V Ba O O O O O O Ba Ba Ba Ba O O V Ba O O O", "tags": "0010011010001101100100001001101110110010011110000110110111001001011101011112112111121122221212222122122211212111212211221112211122121222112221121111111111111111111", "positions_angstrom": [[9.808, 4.388, 6.241], [6.827, 3.411, 8.035], [5.328, 6.005, 15.28], [0.954, 9.727, 6.688], [6.502, 7.398, 5.692], [4.822, 6.519, 10.133], [2.96, 4.483, 9.35], [2.878, 5.903, 8.597], [8.47, 7.538, 10.046], [0.759, 0.532, 5.702], [5.803, 4.938, 6.244], [9.678, 7.114, 7.696], [5.007, 4.926, 12.432], [5.396, 2.225, 12.18], [9.866, 4.404, 7.856], [3.384, 8.545, 9.461], [3.323, 4.516, 16.733], [4.779, 7.23, 7.529], [6.358, 0.833, 6.676], [8.372, 0.125, 11.268], [8.28, 4.0, 5.846], [10.03, 7.358, 6.133], [0.396, 3.266, 5.748], [7.738, 0.859, 7.575], [6.443, 3.96, 10.514], [0.888, 8.255, 6.007], [6.811, 3.658, 6.438], [8.845, 7.599, 11.612], [4.305, 10.392, 11.371], [4.859, 0.7, 7.392], [0.105, 4.086, 9.245], [1.42, 5.19, 12.984], [5.044, 3.272, 14.938], [3.263, 0.778, 7.827], [5.79, 3.202, 9.237], [3.067, 4.845, 10.929], [3.914, 7.117, 8.872], [10.159, 9.804, 7.71], [5.491, 0.938, 11.131], [6.037, 6.415, 6.887], [4.265, 3.652, 8.854], [9.705, 3.023, 10.086], [5.722, 1.639, 9.696], [1.639, 3.61, 9.034], [4.124, 6.024, 11.55], [0.844, 1.93, 6.553], [7.196, 6.24, 8.046], [6.655, 10.052, 5.695], [10.175, 5.834, 5.566], [8.844, 1.485, 12.063], [0.316, 5.356, 10.261], [2.39, 1.992, 7.116], [10.309, 7.065, 12.039], [3.012, 9.867, 10.417], [7.415, 8.677, 6.089], [8.848, 9.211, 11.997], [0.782, 2.283, 12.178], [3.059, 0.706, 9.415], [9.21, 0.554, 8.222], [8.287, 7.394, 8.464], [9.885, 2.711, 11.663], [6.299, 2.237, 5.832], [8.869, 8.301, 5.445], [0.39, 5.548, 11.876], [10.222, 1.77, 7.753], [7.887, 6.528, 12.429], [6.793, 0.043, 11.442], [6.024, 3.753, 12.062], [7.6, 8.695, 7.732], [8.955, 0.247, 9.786], [2.43, 9.941, 7.356], [8.331, 5.12, 13.212], [1.672, 3.124, 19.22], [1.112, 5.613, 18.591], [6.524, 5.617, 20.728], [6.462, 9.123, 24.355], [6.57, 9.574, 18.562], [9.504, 0.935, 15.561], [2.964, 9.126, 24.357], [8.04, 3.073, 18.733], [10.012, 8.092, 20.495], [8.135, 1.664, 20.233], [5.349, 0.67, 18.412], [4.709, 6.72, 22.353], [1.523, 10.001, 15.956], [4.457, 3.234, 19.215], [4.707, 2.722, 23.929], [9.96, 6.684, 24.314], [1.21, 9.445, 22.544], [2.96, 3.871, 24.367], [8.348, 8.281, 18.602], [6.458, 1.43, 24.3], [8.243, 0.339, 18.594], [2.961, 10.56, 22.824], [1.203, 1.474, 22.344], [6.462, 10.561, 22.827], [4.706, 1.47, 22.344], [0.87, 8.362, 18.311], [9.962, 10.564, 22.83], [9.962, 9.128, 24.362], [9.944, 5.563, 20.67], [4.712, 9.443, 22.538], [8.211, 1.474, 22.348], [4.712, 7.976, 23.934], [1.214, 6.967, 20.156], [4.845, 1.468, 20.154], [1.208, 2.722, 23.934], [9.919, 4.173, 19.001], [6.455, 3.871, 24.357], [9.866, 9.552, 19.072], [8.239, 6.922, 20.202], [1.144, 1.52, 20.202], [8.213, 7.977, 23.934], [6.244, 8.981, 16.745], [6.459, 5.311, 22.833], [2.959, 5.312, 22.84], [0.514, 1.558, 16.536], [6.267, 4.228, 17.096], [1.211, 7.978, 23.939], [9.959, 1.432, 24.305], [6.451, 2.789, 20.603], [2.974, 0.704, 20.61], [2.896, 5.502, 20.66], [9.961, 5.314, 22.84], [8.214, 6.722, 22.352], [6.362, 4.268, 19.203], [9.924, 0.25, 20.713], [6.52, 0.238, 20.691], [8.211, 4.196, 22.547], [8.215, 9.445, 22.542], [0.635, 0.61, 18.448], [2.961, 6.683, 24.31], [2.926, 8.022, 20.111], [2.956, 1.429, 24.295], [1.21, 4.198, 22.552], [6.464, 6.681, 24.305], [2.988, 4.571, 18.774], [8.249, 5.558, 18.724], [4.706, 4.194, 22.542], [8.209, 2.725, 23.934], [9.958, 3.873, 24.366], [4.578, 7.0, 20.306], [10.284, 3.349, 17.18], [1.207, 6.725, 22.356], [4.94, 4.535, 16.015], [4.335, 8.27, 14.72], [1.605, 2.286, 15.14], [8.859, 5.334, 14.658], [7.267, 3.91, 13.06], [2.398, 7.38, 16.101], [3.699, 7.181, 12.506], [9.916, 2.751, 20.4], [0.884, 5.154, 15.58], [2.927, 3.054, 13.225], [7.317, 1.881, 16.38], [7.706, 6.837, 16.448], [1.757, 9.75, 11.338], [9.559, 4.38, 12.25], [1.166, 8.427, 16.555], [0.526, 10.396, 13.48], [10.28, 7.844, 15.815], [4.759, 5.773, 18.754], [6.21, 8.078, 19.914]]}, "run_times": ["melt and quench of 2 cells with the learned potential PET-MAD, 64 runs (163 atoms): 2,195 to 5,053 s each on 4 vCPUs (AMD EPYC, Intel Xeon).", "r²SCAN relaxation, 128 runs (163 atoms): 127 to 901 s each on 16 vCPUs (AMD EPYC, Intel Xeon).", "HSE06 single point, 4 runs (163 atoms): 440 to 866 s each on 16 vCPUs (AMD EPYC, Intel Xeon)."]}